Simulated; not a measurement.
{"formula": "FeRh4Zn2Si", "space_group": "P4/mmm", "property": "plasma frequency and Fermi velocity", "method": {"name": "r²SCAN", "program": "The DFT code and BoltzTraP2 26.3.1", "known_error": "In our tests on 28 metals, its plasma frequencies missed the measured ones by 13% in the median and were mostly too high, most of all in the magnets Fe and FeSn, at 1.7 and 2.6 times the measured."}, "notes": ["BoltzTraP2 interpolated the bands from 189 irreducible k-points. The sums over the Fermi surface are at 300 K, without spin–orbit coupling. The plasma frequency is Drude's, unscreened. All electrons are taken to have one mean free path λ, which isn't calculated. Correlations that make electrons heavier are left out.", "These are the figures of the magnetic order that is given, and can change much with that order.", "The remaining notes are on the crystal's structure and ground state.", "r²SCAN puts the magnetic metals Cr, Fe and Co too low in energy beside many of their compounds, so one that has been made can seem unstable, most of all where that element is among its competing phases.", "r²SCAN can give a metal moments that are too large, or that the real one lacks, and can choose the wrong order."], "structure": {"cell": {"a": 4.179, "c": 5.96}, "sites": [["Fe", "1a", 0, 0, 0], ["Rh", "4i", 0, 0.5, 0.2592], ["Zn", "1b", 0, 0, 0.5], ["Zn", "1c", 0.5, 0.5, 0], ["Si", "1d", 0.5, 0.5, 0.5]], "relaxed_in": "r²SCAN", "starting_structure": "a calculated one from the Open Quantum Materials Database"}, "values": {"plasma_frequency_eV": 4.22, "rms_fermi_velocity_1e5_m_per_s": 7.49, "resistivity_times_mean_free_path_1e-16_ohm_m2": 22.1, "lowest_plasma_frequency_eV": 3.99, "highest_plasma_frequency_eV": 4.34, "resistivity_times_mean_free_path_along_best_axis_1e-16_ohm_m2": 20.4, "resistivity_times_mean_free_path_along_worst_axis_1e-16_ohm_m2": 26.5, "spin_polarisation_of_current_percent": 38}, "ground_state": {"method": "r²SCAN", "program": "dft", "energy_above_hull_meV_per_atom": 2, "magnetic_order": "ferromagnetic"}, "notes_on_the_results": {"notes": ["The plasma frequency is 4.34 eV in the ab plane and 3.99 along c, with a root mean square of 4.22.", "The resistivity times λ is 20.4 × 10⁻¹⁶ Ω m² in the ab plane and 26.5 along c, with a harmonic mean of 22.1.", "The mean plasma frequency is 3.51 eV for the majority spin and 2.35 eV for the minority spin, which add in squares. In these sums the two spins have 0.07 and 0.08 states per eV and atom, with root-mean-square velocities of 9.09 and 5.71 × 10⁵ m/s. With one relaxation time, the current's spin polarisation is 38%, in favour of the majority spin."]}, "run_times": {"this_property": ["r²SCAN single point with band energies, 3 runs (8 atoms, 864 k-points, spin-polarised): from 15 s (bands at 84 k-points) to 17 s (bands at 320 k-points) on 16 vCPUs (AMD EPYC), summing to 48 s.", "BoltzTraP2, band interpolation and Boltzmann transport, 2 runs (8 atoms, 11 bands): 18 s (189 irreducible k-points) and 20 s (84 irreducible k-points) on 4 vCPUs (AMD EPYC).", "Together these used 15 vCPU-minutes."]}}